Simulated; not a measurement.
{"formula": "Bi2MgO6", "space_group": "P4_2/mnm", "property": "Raman spectrum", "method": {"name": "harmonic modes at Γ, from force constants and Raman tensors by perturbation theory in r²SCAN, with Placzek's formula for a powder's areas at 532 nm and 300 K, off resonance", "program": "The DFT code, with our own scripts for the modes, their symmetries and their areas", "known_error": "In our tests on 40 insulators, half of 110 measured Raman lines were met within 1.4%, and nine in ten within 7%."}, "notes": ["Strongest means of largest area. Widths aren't calculated, and a narrow line may stand taller.", "Only a few kinds of bond are examined in naming a mode's motion, so it may also stretch others.", "The vibrations are calculated without spin–orbit coupling, which can shift them with such heavy atoms.", "The remaining notes are on the crystal's structure and ground state.", "The ground state's two gaps alone don't show whether spin–orbit coupling has inverted the bands."], "caution": "Some of these results are doubtful; see the notes after them.", "values": {"lines_allowed_by_symmetry": 16, "strongest_line_cm-1": null, "strongest_line_percent_of_area": null, "strongest_line_efficiency_1e-9_per_cm_per_sr": null, "total_efficiency_1e-9_per_cm_per_sr": null, "lines": [{"frequency_cm-1": 68, "symmetry": "Eg", "area_percent_of_strongest": null, "kinetic_energy_and_motion": "Bi 96%"}, {"frequency_cm-1": 80, "symmetry": "B1g", "area_percent_of_strongest": null, "kinetic_energy_and_motion": "O 100%"}, {"frequency_cm-1": 154, "symmetry": "Eg", "area_percent_of_strongest": null, "kinetic_energy_and_motion": "Bi 81%, O 19%"}, {"frequency_cm-1": 175, "symmetry": "B2g", "area_percent_of_strongest": null, "kinetic_energy_and_motion": "Bi 89%"}, {"frequency_cm-1": 210, "symmetry": "Eg", "area_percent_of_strongest": null, "kinetic_energy_and_motion": "O 84%, Bi 16%"}, {"frequency_cm-1": 213, "symmetry": "A1g", "area_percent_of_strongest": null, "kinetic_energy_and_motion": "Bi 98%"}, {"frequency_cm-1": 262, "symmetry": "B1g", "area_percent_of_strongest": null, "kinetic_energy_and_motion": "O 100%"}, {"frequency_cm-1": 419, "symmetry": "Eg", "area_percent_of_strongest": null, "kinetic_energy_and_motion": "O 97%"}, {"frequency_cm-1": 476, "symmetry": "Eg", "area_percent_of_strongest": null, "kinetic_energy_and_motion": "O 99%; stretches Bi–O"}, {"frequency_cm-1": 482, "symmetry": "A1g", "area_percent_of_strongest": null, "kinetic_energy_and_motion": "O 99%; stretches Mg–O and Bi–O"}, {"frequency_cm-1": 531, "symmetry": "B2g", "area_percent_of_strongest": null, "kinetic_energy_and_motion": "O 93%; stretches Mg–O and Bi–O"}, {"frequency_cm-1": 531, "symmetry": "Eg", "area_percent_of_strongest": null, "kinetic_energy_and_motion": "O 96%; stretches Bi–O"}, {"frequency_cm-1": 581, "symmetry": "A1g", "area_percent_of_strongest": null, "kinetic_energy_and_motion": "O 100%; stretches Bi–O"}, {"frequency_cm-1": 613, "symmetry": "B2g", "area_percent_of_strongest": null, "kinetic_energy_and_motion": "O 97%; stretches Bi–O"}, {"frequency_cm-1": 626, "symmetry": "A1g", "area_percent_of_strongest": null, "kinetic_energy_and_motion": "O 99%; stretches Bi–O"}, {"frequency_cm-1": 674, "symmetry": "B2g", "area_percent_of_strongest": null, "kinetic_energy_and_motion": "O 99%; stretches Bi–O"}], "optical_modes_by_where_symmetry_allows_them": {"Raman": "4A1g + 2B1g + 4B2g + 6Eg", "infrared": "4A2u + 8Eu", "neither Raman nor infrared": "A1u + 2A2g + 5B1u + B2u"}, "mean_electronic_permittivity": null}, "structure": {"cell": {"a": 4.843, "c": 9.762}, "sites": [["Bi", "4e", 0, 0, 0.333], ["Mg", "2a", 0, 0, 0], ["O", "4f", 0.3035, 0.3035, 0], ["O", "8j", 0.3075, 0.3075, 0.3344]], "relaxed_in": "r²SCAN", "starting_structure": "a calculated one from the Materials Project"}, "ground_state": {"method": "r²SCAN", "program": "dft", "energy_above_hull_meV_per_atom": 14, "magnetic_order": "none"}, "notes_on_the_results": {"notes": ["In r²SCAN the crystal has almost no gap, so any laser would be in resonance.", "In r²SCAN the least direct gap is only 0.10 eV, under our limit of 0.7 eV, below which a response of third order depends strongly on the gap, and may not be converged. So the lines' areas, the permittivity and any longitudinal frequency are unsettled, and nothing that rests on them counts as a value.", "By the unsettled areas, the line of largest area, at 80 cm⁻¹ and of symmetry B1g, has an efficiency of 11030 × 10⁻⁹ per cm and steradian, and 60% of the area of all the lines. Together, they have 18249 × 10⁻⁹ per cm and steradian.", "With a least direct gap of only 0.10 eV in r²SCAN, the Raman strengths are rough, and in our test a gap of 1.2 eV gave ZnO the wrong strongest line. They grow fast as a gap narrows, so any error in the gap shows in them, and a laser of 2.33 eV that is near the real gap, or above it, gives other strengths, by resonance.", "A separate calculation of its harmonic spectrum, by frozen waves, found no imaginary mode at its own wavevectors.", "The remaining notes are on the crystal's structure and ground state.", "In r²SCAN, a gap as narrow as this crystal's is often half the real one, or less."]}, "run_times": {"this_property": ["r²SCAN DFPT Γ-point phonons with their ground state (18 atoms, 192 k-points): 79 s on 16 vCPUs (Intel Xeon).", "r²SCAN DFPT Raman tensors and χ⁽²⁾ with their ground state (18 atoms, 75 k-points, 500-point k-mesh for the density and further k-points of its own for the field's response): 10 min on 16 vCPUs (AMD EPYC).", "Together these used 3.1 vCPU-hours."]}}